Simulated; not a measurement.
{"formula": "RbMnAuS2", "space_group": "Cmme", "property": "electric field gradients and quadrupole couplings", "method": {"name": "r²SCAN+rVV10", "program": "dft", "known_error": "These runs use the DFT code's usual PAW data, as the ground state did."}, "notes": ["The gradients are for atoms at rest. Vzz is the tensor's principal value of largest size. A coupling is the size of eQVzz/h, for the isotope's tabulated quadrupole moment Q (Stone, IAEA, INDC(NDS)-0833, 2021).", "Spin–orbit coupling is left out, which can move the gradients at and beside Au. In our tests it moved some heavy elements' by next to nothing, and Bi's in Bi₂Se₃ by over half.", "The gradients are those of the magnetic state, whose order, uneven filling of the orbitals or slight distortion can give a site a gradient or an asymmetry that the structure's symmetry forbids. Where it makes a site's atoms differ, the largest is given. An NQR line leaves out the hyperfine field of that order, which would split it.", "The remaining notes are on the crystal's structure and ground state.", "Without a U, the gap in r²SCAN+rVV10 of a compound with moments on an open d shell can be several times too narrow.", "With spin–orbit coupling a gap in r²SCAN+rVV10 is usually too narrow, so it needn't be nearer the real one than the gap without.", "r²SCAN+rVV10 can choose the wrong magnetic order, or give one to a crystal that really has none."], "values": {"sites": {"Rb": {"Vzz_1e21_V_per_m2": -1.33, "asymmetry": 0.19, "isotope": "87Rb", "quadrupole_coupling_size_MHz": 4.29, "highest_NQR_line_MHz": 2.16}, "Mn": {"Vzz_1e21_V_per_m2": 3.95, "asymmetry": 0.03, "isotope": "55Mn", "quadrupole_coupling_size_MHz": 31.5, "highest_NQR_line_MHz": 9.45}, "Au": {"Vzz_1e21_V_per_m2": -46.1, "asymmetry": 0.67, "Vzz_axis": "towards a neighbouring S", "isotope": "197Au", "quadrupole_coupling_size_MHz": 610, "highest_NQR_line_MHz": 327}, "S": {"Vzz_1e21_V_per_m2": 6.74, "asymmetry": 0.29, "isotope": "33S", "quadrupole_coupling_size_MHz": 11.3, "highest_NQR_line_MHz": 5.74}}}, "structure": {"cell": {"a": 5.992, "b": 13.519, "c": 5.902}, "sites": [["Rb", "4g", 0, 0.25, 0.2747], ["Mn", "4a", 0.25, 0, 0], ["Au", "4d", 0, 0, 0.5], ["S", "8m", 0, 0.1109, 0.8016]], "relaxed_in": "r²SCAN+rVV10", "starting_structure": "a calculated one from the Alexandria database"}, "ground_state": {"method": "r²SCAN+rVV10", "program": "dft", "energy_above_hull_meV_per_atom": 0, "magnetic_order": "antiferromagnetic"}, "notes_on_the_results": {"notes": ["By Löwdin's projections in the DFT code, Au's d orbitals hold 9.69 electrons, and dxy + dx²−y² − (dxz + dyz)/2 − dz² is +0.23, with z along the axis of Vzz. These counts move charge from anions to cations, so they compare only between sites with like neighbours, and to about 0.03 electron. A positive imbalance makes Vzz more positive, but uneven p orbitals, which aren't counted, often outweigh it.", "The gradient at Au is less sure than the known error says. Those of linear gold(I) were 11 to 38% too small, and those of square-planar gold(III) up to 1.9 mm/s off, most of all where the measured one is near zero.", "The remaining notes are on the crystal's structure and ground state.", "The crystal's relaxation began in space group P2/c with 10 atoms in the primitive cell, and ended within 0.03 Å of the higher symmetry of space group Cmme."]}, "run_times": {"this_property": ["r²SCAN+rVV10 single point with electric field gradients (20 atoms, 80 k-points, spin-polarised): 77 s on 16 vCPUs (Intel Xeon).", "r²SCAN+rVV10 single point (20 atoms, 80 k-points, spin-polarised): 67 s on 16 vCPUs (Intel Xeon).", "Together these used 38 vCPU-minutes."]}}